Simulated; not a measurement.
{"formula": "CsMgH3", "space_group": "R-3m", "property": "point defect", "of": {"defect": "Al on Mg's site", "site": ["Mg", "3b", 0, 0, 0.5]}, "method": {"name": "r²SCAN supercell at one k-point, searched from several starting structures in PBEsol, corrected for its size, and set against HSE06's band edges", "program": "VASP 6.6.1, with our DFT code for the band edges and the permittivity, and pydefect 0.10.1 for the correction"}, "notes": ["The remaining notes are on the crystal's structure and ground state.", "The measured crystal that matches it was made under high pressure, and may be only metastable at normal pressure.", "The gap in r²SCAN is typically 20 to 30% too narrow, by our tests."], "caution": "Some of these results are doubtful; see the notes after them.", "values": {"host_band_gap_eV": 3.67, "stable_charges": [1, 0], "further_charges_may_be_stable": true, "transition_levels": [{"charges": "+1/0", "above_valence_band_eV": null, "below_conduction_band_eV": null}], "formation_energy_with_fermi_level_at_valence_band_top_eV": {"+1": -2.31, "0": null}, "formation_energy_with_fermi_level_in_mid_gap_eV": -0.47, "growth_for_these_energies": {"chemical_potentials_from_elements_at_0_K_eV": {"Al": -0.04, "Mg": 0.0}, "in_equilibrium_with": ["elemental Mg", "solid Cs₄Mg₃H₁₀ from the Materials Project", "solid Mg₃Al₂ from OQMD"]}, "unpaired_electrons": {"+1": 0, "0": 1}}, "structure": {"cell": {"a": 6.232, "c": 22.249}, "sites": [["Cs", "3a", 0, 0, 0], ["Cs", "6c", 0, 0, 0.2132], ["Mg", "3b", 0, 0, 0.5], ["Mg", "6c", 0, 0, 0.3791], ["H", "9e", 0.5, 0, 0], ["H", "18h", 0.1362, 0.8638, 0.5591]], "relaxed_in": "r²SCAN", "starting_structure": "a measured one, of the deuterated compound, from the Crystallography Open Database"}, "ground_state": {"method": "r²SCAN", "program": "our DFT code", "energy_above_hull_meV_per_atom": 0, "magnetic_order": "none"}, "notes_on_the_results": {"notes": ["Charges from +1 to −1 were calculated, in a supercell of 60 atoms whose images lie 10.3 Å apart. There, at one mean-value k-point, away from Γ, VASP relaxed eleven defect structures with PBEsol, and then, with r²SCAN, the best at each charge that the defect held. A relaxation stops, often at its first step in the second functional, once it is predicted to gain under 4 meV more in the first or 8 meV in the second, and that gain is counted. One that runs out of steps may have up to 50 meV left. The size correction (after Kumagai and Oba) uses a static permittivity of 7.9. Of two sites it is on the one that is lowest at a charge of +1, by 0.42 eV in PBEsol. Its other charges were started only there, and on another site its levels may differ.", "Aligned by the mean electrostatic potential, HSE06's valence-band top lies 0.41 eV below r²SCAN's, and its conduction-band bottom 0.02 eV above r²SCAN's, whose gap is 3.25 eV with the supercell's settings. Unless it is said below, a deep level stays put while those edges move, so its depth changes by that edge's shift.", "It isn't known whether the defect can turn negative.", "At a charge of +1, it has 6 H at 1.76 Å, where Mg had 6 H at 1.97 Å. At a charge of 0 the defect has the localised electron. 31% of its orbital is on one Al, with 27% in all on two Mg nearby. The Al's 6 bonds to H, of 1.76 Å, lengthen by 0.08 Å.", "By these energies the crystal can't form from H₂ at 1000 K and 1 bar (−0.71 eV for H), so the growth that needs the least of that gas is taken, whether or not it is the best.", "The following capture's numbers are only for information, and aren't settled, since the energy of one of its two charges isn't. At a charge of 0 the defect can capture a hole from the valence-band top, which frees 3.37 eV. The atoms then move, by 3.8 amu^½ Å in mass-weighted distance, and give 1.11 eV to phonons, so the emission peaks at 2.26 eV. Of that relaxation, 0.40 eV is the correction for the cell's size, mostly for the ions' polarisation beyond it. The motion and its forces are only those within the cell. By the forces that set off that motion, the phonons' mean energy is 114 meV, and so the Huang–Rhys factor is 9.8. That makes the band 0.84 eV wide at half its height in the cold, and 0.85 eV at 300 K. The two states' parabolas cross 1.1 eV up, which is the classical barrier to capture without light. Any error in HSE06's gap passes into these energies.", "At a charge of 0 the electron is loosely trapped. In our tests such ones came out up to 1.1 eV deeper than in HSE06, so that charge's energy and levels aren't settled.", "These numbers aren't settled, and are only for information. With the Fermi level at the valence-band top, the formation energy came out at 1.06 eV at a charge of 0. A localised carrier's energy is from an orbital of the distorted cell without it, and moves with its band edge from r²SCAN to HSE06. Counted from the valence-band top, the runs put the level (+1/0) at 3.37 eV.", "With the Fermi level at the valence-band top, the formation energy is 5.73 eV at a charge of −1. By these runs that charge is never stable, and in a larger cell the defect may not keep it.", "With the Fermi level less than 2.31 eV above the valence-band top its energy is below zero, so it would form until it had pushed the Fermi level back.", "Only the nearest neighbours are listed, so longer bonds may be left out. HSE06 often makes so wide a gap too narrow, by a few tenths of an eV or, in the widest, by over 2 eV, so levels may lie further from one edge or both than is given, and one just inside the true gap may be missed. The edges' error also passes into the formation energies of charged states, and of those with a shallow or localised carrier.", "Another form of this crystal is 3 meV per atom lower, so this one may be unstable to a distortion that this supercell can't hold."], "on_the_method": {"known_error": "Twenty donors' levels were 0.15 eV from measured ones on average, but the seven deeper than 0.1 eV were 0.4 off and the worst 1.4; formation energies were 0.5 eV off for Schottky and Frenkel pairs, nearly all in halides, and a like calculation of neutral oxygen vacancies was 0.8 eV off."}}, "run_times": {"this_property": ["Our DFT code, r²SCAN single point (15 atoms, 49 k-points): 6 s on 4 vCPUs (Intel Xeon).", "Our DFT code, HSE06 single point with band energies (15 atoms, 25 k-points, bands at 2 k-points): 21 s on 16 vCPUs (AMD EPYC).", "Our DFT code, r²SCAN single point with band energies (15 atoms, 108 k-points, bands at 4 k-points): 10 s on 4 vCPUs (Intel Xeon).", "Our DFT code, r²SCAN DFPT Γ-point phonons, permittivity and Born charges with their ground state (15 atoms, 49 k-points, further k-points of its own for the field's response): 17 s on 16 vCPUs (AMD EPYC).", "pydefect, finite-size charge corrections, 14 runs: 2 to 4 s each on 4 vCPUs (Intel Xeon), summing to 39 s.", "Its runs, timed or not, include those on the perfect crystal, and any on an element, but not those behind its hull of competing phases."]}}